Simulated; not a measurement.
{"formula": "KLiIBr", "space_group": "P3m1", "property": "refractive index and optical absorption", "method": {"name": "r²SCAN with spin–orbit coupling, by independent particles, with the shift that would give HSE06's gap without the coupling, and without excitons, local fields or phonons", "program": "dft", "known_error": "In our tests it missed 15 measured gaps of compounds of Tl, Pb or Bi by 0.4 eV on average, mostly too low, and eight refractive indices were 4% too high."}, "notes": ["Each transition is smeared by 0.1 eV, which limits how well an onset is placed.", "The onsets rest on HSE06's gap, which is too narrow in such halides, and leave out excitons, which lower a real edge and so take back part of that error. In our tests on five, that gap lay from 1.5 eV under the measured edge of absorption to 0.3 above it.", "The remaining notes are on the crystal's structure and ground state.", "The gap of a halide in r²SCAN+rVV10 is typically 25 to 35% too narrow, by our tests.", "With spin–orbit coupling a gap in r²SCAN+rVV10 is usually too narrow, so it needn't be nearer the real one than the gap without."], "structure": {"cell": {"a": 4.628, "c": 7.521}, "sites": [["K", "1a", 0, 0, 0], ["Li", "1b", "1/3", "2/3", 0.4662], ["I", "1c", "2/3", "1/3", 0.32], ["Br", "1b", "1/3", "2/3", 0.7846]], "relaxed_in": "r²SCAN+rVV10", "starting_structure": "a calculated one from the Alexandria database"}, "values": {"refractive_index_at_long_wavelengths": 1.69, "electronic_permittivity": 2.85, "refractive_index_at_589_nm": 1.72, "refractive_index_at_589_nm_by_polarisation": {"across c": 1.73, "along c": 1.71}, "birefringence_at_long_wavelengths": 0.016, "birefringence_at_589_nm": 0.02, "abbe_number": 30, "onset_of_direct_absorption_at_1_per_μm_eV": 5.2, "onset_above_band_gap_eV": 0.05, "onset_of_direct_absorption_at_10_per_μm_eV": 6.01, "direct_absorption_at_589_nm_per_μm": 0, "efficiency_of_an_ideal_solar_cell_0.5_μm_thick_by_direct_absorption_percent": 0.0}, "ground_state": {"method": "r²SCAN+rVV10", "program": "dft", "energy_above_hull_meV_per_atom": 77, "magnetic_order": "none"}, "notes_on_the_results": {"notes": ["Every transition is moved up by 0.42 eV, which without the coupling would make the least direct gap 5.40 eV, as in HSE06. The coupling narrows r²SCAN's least direct gap by 0.24 eV, to 4.73 eV, which the shift makes 5.16 eV. It narrows r²SCAN's band gap by 0.24 eV, and the same change turns the 5.40 eV in HSE06 into 5.16 eV.", "Some polarisation reaches 1 per μm at 5.18 eV, and at 5.29 eV all of them do, a spread of 0.11 eV. By axis, it is first reached at 5.18 eV across c and 5.29 eV along c.", "Up to 12 eV, the mean ε₂, smoothed by 0.1 eV, has a peak of 5.2 at 7.7 eV.", "Without the coupling, by the same functional and shift, absorption would reach 1 per μm at 5.41 eV, which is 0.01 eV above its band gap of 5.40 eV; the spread between polarisations would be 0.15 eV; the index at 589 nm would be 1.72; the Abbe number would be 31.0; a film's efficiency would be 0.0%."]}, "run_times": {"this_property": ["r²SCAN single point, 2 runs (4 atoms): 7 s (75 k-points) and 13 s (320 k-points) on 4 vCPUs (Intel Xeon).", "r²SCAN single point with band energies, 2 runs (4 atoms, 75 k-points): 7 s (bands at 3 k-points) and 20 s (bands at 68 k-points) on 4 vCPUs (Intel Xeon).", "HSE06 single point with band energies (4 atoms, 48 k-points, bands at 4 k-points): 12 s on 16 vCPUs (Intel Xeon).", "r²SCAN+SOC single point with band energies (4 atoms, 75 k-points, with a search for the band edges over many further k-points): 6 s on 16 vCPUs (Intel Xeon).", "r²SCAN+SOC single point with independent-particle optics (4 atoms, 144 k-points, 18,000-point k-mesh for the optics, 86 bands): 5.5 min on 16 vCPUs (Intel Xeon).", "r²SCAN single point with independent-particle optics (4 atoms, 144 k-points, 18,000-point k-mesh for the optics, 43 bands): 2.0 min on 16 vCPUs (Intel Xeon).", "r²SCAN single point with independent-particle optics (4 atoms, 144 k-points, 43 bands, k·p interpolation between the k-points): 40 s on 4 vCPUs (Intel Xeon).", "Together these used 2.2 vCPU-hours."]}}